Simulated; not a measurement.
{"fragment": "AlI3", "formula": "AlI3", "covered_by": "Me-amd*, 5 in the cell, or 2.5 a nm²", "abbreviations": {"Me-amd": "N,N'-dimethylacetamidinate, C4H9N2"}, "face": "Al₃Sc(111)", "about": "Part of a network of reactions for the thermal atomic layer deposition of Al3Sc on itself. The slab was cut from the crystal at rev-vdW-DF2's lattice (a = 4.094 Å), and is 7.3 Å thick, with its lowest 50% of atoms held and Al and Sc outermost. In rev-vdW-DF2 it had the lowest surface energy of 9 endings of 5 low-index faces that aren't polar, each in its smallest cell, at chemical potentials midway between those of the film's equilibria with its two neighbouring solids. In rev-vdW-DF2's tests of this slab with Cl, CO and an adatom, a finer k-mesh than the energies' moved an energy of adsorption by up to 0.03 eV (2.3%), a wider cell (where the site was the same) by 0.04 eV (2.8%), and more held layers by 0.11 eV (7.6%), where the percentages are of those energies' mean size.", "method": "Plane-wave PAW DFT in our DFT code. rev-vdW-DF2 made the structures and vibrations, from starts that learned potentials proposed, and r²SCAN+rVV10, optB88-vdW and RPBE are single points on those structures. optB88-vdW is close kin to rev-vdW-DF2, so their agreement shows little. RPBE has no dispersion, so it binds large fragments too weakly, to the slab and to each other. A star marks what is adsorbed. Energies are electronic, with no zero-point energy unless they say so. PET-MAD ran with D3 dispersion. The slab is Al84Sc28, with its lowest 56 atoms held, in a cell of 2.03 nm² by 27.5 Å, with a dipole correction. Its k-mesh is 2×2 shifted for structures and 2×2 shifted for energies, which are extrapolated from a Gaussian smearing of 0.2 eV. Each energy had a search for lower electronic states. rev-vdW-DF2's also tested for a magnet, and the other methods have spin only where it found one. In a bond or a structure the slab's atoms are marked (s) and the layer's (l), and z is from the slab's highest atom under the layer alone. Atoms count as bonded within 1.22 times the sum of their covalent radii plus 0.1 Å, and hollows of different stacking aren't told apart. Wavenumbers are with the slab held still, so by the reduced mass the stretch of a bond to one of its atoms is too low, by up to about half where that atom is much the lighter. The layer is held still too, so the stretch of a heavy atom's bond to one of its light atoms can be several times too low. The layer's copies are spectators, and whatever the equation names is added to them. Every structure has that same count, which stay whole on the slab but are arranged anew, and its energy is taken against the layer alone, as its own search arranged it, which needn't be the lowest way. What is added can squeeze the spectators into the rest of a small cell, which can cost more than on a wide face at this coverage. Only a metal atom that is added, bare or in a complex, may bond to spectators, and not if one of its ligands is their like. Any other bond to one counts as another species, and so as another step. Whether such a layer would form, or last at a process's temperature, isn't tested here.", "the_layer_alone_in_rev-vdW-DF2": {"copies_by_their_bonds": {"N to 1 Al; N to 1 Sc": 2, "C to 1 Al and 1 Sc; N to 1 Al and 1 Sc (×2)": 2, "C to 1 Sc; N to 1 Al and 1 Sc (×2)": 1}}, "known_errors": ["Against 9 binding energies of H, O and small molecules on Ru, Rh and Ir, derived from measurements, the mean absolute error was 0.33 eV (29% of the mean size) in rev-vdW-DF2, 0.49 (43%) in r²SCAN+rVV10, 0.33 (29%) in optB88-vdW and 0.29 (25%) in RPBE. In rev-vdW-DF2, all of them were too strong. RPBE's error is mostly that of NH₃ and two alkanes, which it binds too weakly or not at all. In rev-vdW-DF2, 7 differences between them of over 0.2 eV (0.61 on average) were 25% off, and 100% had the right sign. So rev-vdW-DF2 missed our pass mark (0.2 eV and 25%, with differences under 50% off and 85% right in sign). Trends between faces are barely tested. No measured case had a halogen, a precursor or a large ligand, or was on Mo or a compound.", "In all 26 whole reactions that were checked against tabulated enthalpies (of metal halides, carbonyls and RuO₄), all four methods put the way from the gaseous precursor to the film too far uphill, by a mean 1.6 to 1.9 eV a molecule (47% to 57% of the mean size). Their spread doesn't show this error, and how it's shared among the steps is unknown.", "That check is of clean faces. Among spectators only two values were checked, water's binding among O on Ru and CO's barrier to burning among O on Rh (with 0.44 of a layer, against the measured 0.5), and the mean absolute error was 0.18 eV (20% of the mean size) in rev-vdW-DF2, 0.33 (37%) in r²SCAN+rVV10, 0.18 (21%) in optB88-vdW and 0.27 (30%) in RPBE. These are too few for a pass.", "A lower arrangement may exist. A fragment that is no step's reactant has seldom had such a start.", "Of 161 random states and tops on covered faces, a search twice as long from another seed found one lower by over 0.1 eV for 29 (18%), by 1.12 eV at most, and only a higher one for 25. It found one for 1 of the 2 that had none.", "In 14 random cases with no spin in the narrower cells, VASP's r²SCAN+rVV10 gave the saddles' heights over their two ends within 0.008 eV of this program's on average (1.0% of their mean size), and 0.04 eV at worst."], "search": "The learned potential PET-MAD relaxed 56 starts, and then 32 changes to the lowest. The starts brought the free molecule down onto the layer or into a hole in it, or took its poses from the clean face, so a lower form may lie behind a barrier. Some were set aside, as it broke up (7 starts). Another learned potential relaxed the lowest again. DFT relaxed 6 of the proposed structures. The given state is from one that was taken from the path of a step.", "reaction": "AlI3(g) → AlI3*", "its_energy_eV": {"covered": {"rev-vdW-DF2": -2.04, "r²SCAN+rVV10": -2.12, "optB88-vdW": -2.17, "RPBE": -0.3, "range": "1.87 eV, 113% of their mean size (0.13 eV without RPBE)", "signs": "agree"}, "clean": {"rev-vdW-DF2": -2.52, "r²SCAN+rVV10": -2.53, "optB88-vdW": -2.54, "RPBE": -1.27}}, "rise_from_the_clean_face_eV": {"rev-vdW-DF2": 0.48, "r²SCAN+rVV10": 0.42, "optB88-vdW": 0.38, "RPBE": 0.98, "range": "0.60 eV, 106% of their mean size (0.10 eV without RPBE)", "signs": "agree"}, "entrance": "PET-MAD pressed the molecule through the layer onto the slab and lifted it off in several ways, and DFT relaxed only the highest point of the lowest one or two, with the height of its centre held and springs that keep its bonds from stretching far, which can raise it. A point whose layer then moved by over 0.8 Å is passed over, so the easiest way in may be lower. It lay 7.2 Å from the slab, and at -0.25 eV against the free molecule in rev-vdW-DF2. So no clear barrier over the gas was seen, but the potential may hide one further in. The layer moved by up to 0.4 Å in that relaxation, so a point further in may lie higher.", "in_rev-vdW-DF2": {"bonded": "Al to 2 Al and 1 Sc; I to 1 Sc; I to 1 Al and 1 Sc", "bonded_on_the_clean_face": "Al to 2 Al and 1 Sc; I to 1 Sc (×3)", "bonds_to_the_slab_Å": {"Al1–Al(s)": [2.55, 3.13], "Al1–Sc(s)": [3.27], "I2–Sc(s)": [3.16], "I3–Sc(s)": [3.14], "I3–Al(s)": [3.24]}, "own_bonds_Å": {"Al1–I2": 2.69, "Al1–I3": 2.8, "Al1–I4": 2.64}, "bader_charge_e": -1.24, "bader_charges_e": {"Al1": 0.89, "I2": -0.72, "I3": -0.68, "I4": -0.73}, "work_function_eV": {"the_layer_alone": 2.73, "with_it": 3.07}, "wavenumbers_cm-1": "30 36 41 43 54 65 67 71 91 205 234 289", "to_the_nearest_spectators_Å": ["I3–H(l) 2.85", "I3–H(l) 2.95", "I3–H(l) 3.08"], "structure_Å": "Al1 0.00 0.00 1.93; I2 2.50 0.37 2.86; I3 -1.56 2.28 2.35; I4 -1.03 -1.43 3.89; Sc(s) 2.42 0.04 -0.28; Al(s) 0.37 1.97 -0.48; Al(s) -0.31 -1.04 -0.39; Sc(s) -1.93 3.69 -0.43; Al(s) -2.57 0.87 -0.38; H(l) 0.88 3.72 2.66; H(l) -4.44 2.10 1.74; H(l) -2.77 4.90 3.42"}, "notes": ["Some of the clean face's values are from a cell of another width."], "doubts": ["Some of these results are doubtful; see the notes after them."], "notes_on_the_results": {"doubts": ["In rev-vdW-DF2 1 of 6 starts of AlI3* didn't stay as they were. The lowest of those became AlI2* + I*, 0.23 eV above the given state, which may be short-lived.", "On PET-MAD 7 of 56 starts of AlI3* broke up, so it may split where it reaches the slab, as most of those starts put it in a ready hole in the layer. Its state is only the lowest that stayed whole."]}, "run_times": ["a search for a fragment's layers with the learned potential PET-MAD (247 atoms): 7,625 s on 16 vCPUs (AMD EPYC).", "anneals by molecular dynamics, and relaxations with a learned potential, and not DFT (187 atoms): 129 s on one shared H100.", "relaxations with a learned potential, and not DFT, 2 runs (187 to 191 atoms): 2 s each on one shared H100.", "rev-vdW-DF2 relaxation of a slab in our DFT code, 10 runs (187 to 191 atoms): 319 to 1,784 s each on 16 vCPUs (AMD EPYC, Intel Xeon).", "rev-vdW-DF2 single point on a slab in our DFT code, with a search for lower electronic states, 6 runs (187 to 191 atoms): 83 to 701 s each on 16 vCPUs (AMD EPYC, Intel Xeon).", "a search for a fragment's poses with the learned potential PET-MAD (116 atoms): 979 s on 16 vCPUs (AMD EPYC).", "a search for a fragment's poses among spectators with the learned potential PET-MAD (191 atoms): 1,952 s on 16 vCPUs (AMD EPYC).", "r²SCAN+rVV10 single point on a slab in our DFT code, with a search for lower electronic states, 4 runs (187 to 191 atoms): 195 to 446 s each on 16 vCPUs (AMD EPYC, Intel Xeon).", "optB88-vdW single point on a slab in our DFT code, with a search for lower electronic states, 4 runs (187 to 191 atoms): 63 to 429 s each on 16 vCPUs (AMD EPYC, Intel Xeon).", "RPBE single point on a slab in our DFT code, with a search for lower electronic states, 4 runs (187 to 191 atoms): 51 to 595 s each on 16 vCPUs (AMD EPYC, Intel Xeon).", "rev-vdW-DF2 force constants of an adsorbate by finite differences in our DFT code (191 atoms): 1,083 s on 16 vCPUs (Intel Xeon).", "rev-vdW-DF2 relaxation with a molecule's height held in our DFT code, with the learned potential PET-MAD choosing the steps, 2 runs (191 atoms): 605 to 1,700 s each on 16 vCPUs (Intel Xeon)."]}